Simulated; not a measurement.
{"formula": "Co4SnSe8", "space_group": "F-43m", "property": "refractive index and optical absorption", "method": {"name": "r²SCAN by independent particles, moved to HSE06's gap, without excitons, local fields, phonons or spin–orbit coupling", "program": "dft", "known_error": "In our tests on 54 crystals with direct gaps over 1.2 eV, it missed the refractive index measured below the gap by 3% on average, while Abbe numbers were about a quarter too high, and absorption near the edge was often only half the measured."}, "notes": ["The onsets share the error of HSE06's gap. In our tests on eight compounds of Cr, Fe, Co or Ni without moments, HSE06's gap was always wider than the measured one, by 0.5 to 2.3 eV, about as much as it lay above plain r²SCAN's.", "The remaining notes are on the crystal's structure and ground state.", "With spin–orbit coupling a gap in r²SCAN is usually too narrow, so it needn't be nearer the real one than the gap without."], "caution": "Some of these results are doubtful; see the notes after them.", "structure": {"cell": {"a": 10.283}, "sites": [["Co", "16e", 0.3809, 0.3809, 0.3809], ["Sn", "4a", 0, 0, 0], ["Se", "16e", 0.1432, 0.1432, 0.1432], ["Se", "16e", 0.6081, 0.6081, 0.6081]], "relaxed_in": "r²SCAN", "starting_structure": "a calculated one from the Alexandria database"}, "values": {"refractive_index_at_long_wavelengths": 4.59, "electronic_permittivity": 21.1, "refractive_index_at_589_nm": 2.96, "abbe_number": null, "onset_of_direct_absorption_at_1_per_μm_eV": 0.5, "onset_above_band_gap_eV": 0.05, "onset_of_direct_absorption_at_10_per_μm_eV": 0.81, "direct_absorption_at_589_nm_per_μm": 49, "efficiency_of_an_ideal_solar_cell_0.5_μm_thick_by_direct_absorption_percent": 12.4}, "ground_state": {"method": "r²SCAN", "program": "dft", "energy_above_hull_meV_per_atom": 32, "magnetic_order": "none"}, "notes_on_the_results": {"notes": ["Every transition is moved down by 0.13 eV, which makes the least direct gap 0.46 eV, as in HSE06. That is also its band gap.", "The transition across r²SCAN's least direct gap, at Γ, is allowed: its Kane energy 2|p|²/m is 3.48 eV, as a mean over polarisations. That is summed over the 3 transitions within about 0.03 eV of the lowest.", "Up to 7 eV, the mean ε₂, smoothed, has peaks of 21 at 1.0 eV, 13 at 2.0 eV and 12 at 3.3 eV.", "Light of 589 nm lies above the direct gap, so the index there is the real part of a complex one, which we haven't tested and which can change fast with the wavelength. The index doesn't rise from 656 nm to 486, where it is 3.60 and 2.92, so it has no Abbe number.", "Sunlight (AM1.5G) offers 66.8 mA/cm² above the band gap of 0.46 eV, of which a film 500 nm thick on a mirror, with no reflection at its front, absorbs 66.3. With only the radiative loss of a perfect absorber with that gap, a film's efficiency would be 12.4%.", "Spin–orbit coupling, which is left out, narrows the least direct gap by 0.15 eV, and may move the onsets by as much. A solar cell's efficiency could be far from this one.", "If this gap lies between the filled and the empty d levels of Co, HSE06 may overstate it, since in pyrite it sets such levels over 1 eV farther apart than GW does (Zhang and Jiang, 2021, Front. Chem. 9, 747972). The onsets would then be too high, and the index too low.", "The remaining notes are on the crystal's structure and ground state.", "At its size, the gap in r²SCAN is typically 20 to 40% too narrow, by our tests, and can be under half the real one."]}, "run_times": {"this_property": ["HSE06 single point with band energies (13 atoms, 4×4×4 k-mesh, bands at 1 k-point): 92 s on 16 vCPUs (AMD EPYC).", "HSE06 single point (13 atoms, 4×4×4 k-mesh): 51 s on 16 vCPUs (AMD EPYC).", "r²SCAN single point with independent-particle optics, 2 runs (13 atoms, 5×5×5 k-mesh): 25 s (1 k-point for the optics, 39 empty bands) and 4.0 min (72 empty bands) on 4 vCPUs (AMD EPYC).", "Together these used 56 vCPU-minutes."]}}